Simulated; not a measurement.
{"formula": "BaBiPtO6", "space_group": "P312", "property": "phonon spectrum", "method": {"name": "harmonic phonons by finite displacements in r²SCAN", "program": "The DFT code for the forces and phonopy 4.13 for the interpolation, with our own scripts for the force constants and sums", "known_error": "In our tests on crystals that r²SCAN makes magnetic metals, the highest optical frequency at Γ, without any longitudinal shift, was typically 4% from the measured one and at worst 19% (12 crystals), but it gave a stable ferromagnet (hcp Co) a large imaginary mode in two programs."}, "notes": ["The force constants are from frozen waves at 4 distinct wavevectors, on a superlattice that is at least 10 Å across. The softest waves were calculated again with more k-points.", "The electrons are smeared by 0.15 eV, which weakens any anomaly that comes from the Fermi surface.", "The sums over the modes are given whether or not the crystal survives to each temperature, and leave out anharmonicity, thermal expansion, the electrons' part and the spins' part.", "The k-points can move a metal's low modes far: in our tests a denser mesh raised one by half in one metal, and made a large imaginary one real in another.", "The spectrum is that of this magnetic state, and weak moments that the real metal lacks could hide an instability.", "An instability that the Fermi surface causes between the calculated wavevectors could be missed, as could a weak one to a uniform strain.", "The Debye temperature is that of a Debye spectrum with the same mean frequency, and can lie far from the usual one, which rests on the sound waves.", "The dispersion's lines are in the reciprocal axes of the conventional cell, and run from Γ up to the wave that doubles the primitive cell. A point with * is interpolated, which is least sure for the lowest branches, and can make a real mode imaginary.", "The vibrations are calculated without spin–orbit coupling, which can shift them with such heavy atoms.", "The remaining notes are on the crystal's structure and ground state.", "Without a U, r²SCAN can turn an insulating oxide or halide with moments into a metal.", "The magnetic orders were compared without spin–orbit coupling, which is strong on Pt, and can change which is lowest.", "r²SCAN can give a metal moments that are too large, or that the real one lacks, and can choose the wrong order."], "caution": "Some of these results are doubtful; see the notes after them.", "values": {"has_imaginary_modes": false, "highest_frequency_cm-1": 643, "optical_frequencies_at_gamma_cm-1": [86, 86, 94, 122, 163, 163, 215, 215, 226, 239, 239, 243, 363, 363, 453, 462, 462, 512, 512, 513, 584, 589, 589, 636], "frequencies_at_zone_boundary_cm-1": {"L": [30, 47, 74, 75, 83, 103, 117, 139, 163, 183, 201, 204, 212, 254, 295, 371, 403, 465, 476, 483, 509, 519, 552, 567, 578, 581, 610], "M": [40, 52, 72, 75, 78, 104, 118, 141, 164, 184, 202, 210, 216, 251, 294, 366, 398, 461, 476, 483, 515, 531, 543, 563, 583, 587, 605], "A": [44, 44, 71, 75, 75, 104, 115, 161, 161, 211, 211, 230, 234, 237, 237, 373, 373, 456, 465, 465, 513, 521, 521, 581, 581, 585, 643]}, "dispersion_cm-1": {"(ζ, 0, 0)": {"ζ = 0": [0, 0, 0, 86, 86, 94, 122, 163, 163, 215, 215, 226, 239, 239, 243, 363, 363, 453, 462, 462, 512, 512, 513, 584, 589, 589, 636], "ζ = 1/4*": [22, 44, 73, 76, 85, 89, 111, 155, 160, 201, 207, 216, 218, 248, 280, 366, 384, 455, 469, 469, 515, 519, 526, 576, 586, 588, 623], "ζ = 1/2": [40, 52, 72, 75, 78, 104, 118, 141, 164, 184, 202, 210, 216, 251, 294, 366, 398, 461, 476, 483, 515, 531, 543, 563, 583, 587, 605]}, "(ζ, ζ, 0)": {"ζ = 0": [0, 0, 0, 86, 86, 94, 122, 163, 163, 215, 215, 226, 239, 239, 243, 363, 363, 453, 462, 462, 512, 512, 513, 584, 589, 589, 636], "ζ = 1/3*": [44, 56, 64, 74, 75, 105, 134, 141, 163, 193, 197, 208, 226, 228, 300, 359, 403, 463, 483, 484, 514, 534, 554, 557, 581, 583, 603], "ζ = 1/2": [40, 52, 72, 75, 78, 104, 118, 141, 164, 184, 202, 210, 216, 251, 294, 366, 398, 461, 476, 483, 515, 531, 543, 563, 583, 587, 605]}, "(0, 0, ζ)": {"ζ = 0": [0, 0, 0, 86, 86, 94, 122, 163, 163, 215, 215, 226, 239, 239, 243, 363, 363, 453, 462, 462, 512, 512, 513, 584, 589, 589, 636], "ζ = 1/4*": [28, 30, 48, 79, 84, 100, 119, 158, 166, 210, 215, 227, 236, 239, 240, 367, 370, 455, 460, 467, 513, 514, 518, 585, 585, 586, 640], "ζ = 1/2": [44, 44, 71, 75, 75, 104, 115, 161, 161, 211, 211, 230, 234, 237, 237, 373, 373, 456, 465, 465, 513, 521, 521, 581, 581, 585, 643]}}, "density_of_states": {"bin_width_cm-1": 40, "percent_of_modes": [3, 11, 10, 5, 7, 11, 4, 3, 0, 6, 1, 9, 6, 7, 11, 3, 0]}, "mean_frequency_cm-1": 307, "mean_frequency_by_element_cm-1": {"Ba": 85, "Bi": 128, "Pt": 186, "O": 394}, "debye_temperature_of_the_mean_frequency_K": 589, "widest_gap_cm-1": 54, "branch_groups": [{"branches": 9, "range_cm-1": [0, 166], "kinetic_energy_percent": {"Ba": 32, "Bi": 26, "O": 24, "Pt": 18}}, {"branches": 6, "range_cm-1": [183, 305], "kinetic_energy_percent": {"O": 73, "Pt": 17}}, {"branches": 2, "range_cm-1": [359, 407], "kinetic_energy_percent": {"O": 99}}, {"branches": 3, "range_cm-1": [453, 484], "kinetic_energy_percent": {"O": 94}}, {"branches": 7, "range_cm-1": [506, 643], "kinetic_energy_percent": {"O": 96}}], "zero_point_energy_meV_per_atom": 57.1, "vibrational_free_energy_meV_per_atom": {"50 K": 56, "100 K": 53, "200 K": 40, "298 K": 18, "600 K": -87, "1000 K": -282}, "vibrational_entropy_J_per_K_mol_atoms": {"50 K": 3.4, "100 K": 8.6, "200 K": 17.7, "298 K": 25.1, "600 K": 40.5, "1000 K": 52.7}, "isochoric_heat_capacity_J_per_K_mol_atoms": {"50 K": 5.3, "100 K": 10.1, "200 K": 16.5, "298 K": 20.0, "600 K": 23.5, "1000 K": 24.4}, "isochoric_specific_heat_at_298_K_J_per_g_K": 0.283, "mean_on_site_force_constant_N_per_m": {"Ba": 69, "Bi": 331, "Pt": 656, "O": 172}, "rms_displacement_along_one_axis_at_298_K_Å": {"Ba": 0.106, "Bi": 0.09, "Pt": 0.084, "O": 0.114}, "rms_displacement_along_one_axis_at_0_K_Å": {"Ba": 0.041, "Bi": 0.032, "Pt": 0.03, "O": 0.062}, "rms_displacement_by_axis_at_298_K_Å": {"Ba": {"c": 0.089, "perpendicular to c": 0.113}, "Bi": {"c": 0.099, "perpendicular to c": 0.084}, "Pt": {"c": 0.091, "perpendicular to c": 0.08}, "O": {"c": 0.116, "perpendicular to c": 0.112}}}, "structure": {"cell": {"a": 5.445, "c": 5.769}, "sites": [["Ba", "1a", 0, 0, 0], ["Bi", "1d", "1/3", "2/3", 0.5], ["Pt", "1f", "2/3", "1/3", 0.5], ["O", "6l", 0.383, 0.0227, 0.694]], "relaxed_in": "r²SCAN", "starting_structure": "a calculated one from the Alexandria database"}, "ground_state": {"method": "r²SCAN", "program": "dft", "energy_above_hull_meV_per_atom": 42, "magnetic_order": "ferromagnetic"}, "notes_on_the_results": {"notes": ["The zone's boundary is listed only where a wave doubles the cell. The softest mode there has 34% of its kinetic energy on Ba, 29% on Bi, 20% on Pt and 17% on O, and moves the atoms mostly perpendicular to c. O moves furthest.", "It's calculated as a metal, without LO–TO splitting, so if the real crystal has a gap, the top of each band of modes may be too low.", "The forces are those of its calculated ferromagnetic order at 0 K.", "The remaining notes are on the crystal's structure and ground state.", "The Pt ions lie on a symmetry axis and, by a rough count from the net moment, may have their d level partly filled. Uniform strains that split it led to no clearly lower state, but no run started from a Jahn–Teller distortion that alternates from ion to ion. So r²SCAN could have missed a gap that needs such a distortion, or an order of the orbitals or charges."]}, "run_times": {"this_property": ["r²SCAN single point (9 atoms, 8×8×8 k-mesh, spin-polarised): 38 s on 4 vCPUs (AMD EPYC).", "r²SCAN single point, 61 runs (spin-polarised): from 28 s (9 atoms, 8×8×8 k-mesh) to 2.6 min (18 atoms, 600 k-points) on 16 vCPUs (AMD EPYC), summing to 71 min.", "phonopy, phonon spectrum and thermal properties from given force constants (9 atoms): 2 s on 4 vCPUs (AMD EPYC).", "phonopy, phonon density of states from given force constants (9 atoms): 2 s on 4 vCPUs (AMD EPYC).", "phonopy, phonon dispersion from given force constants (9 atoms): 2 s on 4 vCPUs (AMD EPYC).", "Together these used 19 vCPU-hours."]}}